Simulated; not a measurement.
{"formula": "K3Ag2CrF9", "space_group": "P-3m1", "property": "band gap", "method": {"name": "HSE06, without phonons or spin–orbit coupling", "program": "The DFT code, with its own PAW data", "known_error": "In our tests on 44 magnetic insulators of 3d metals, HSE06 missed the measured gap, mostly an edge of absorption, by 0.7 eV on average, and was usually too wide."}, "notes": ["HSE06 can hold up moments and open a false gap in a compound that is really a metal, as many with one d electron or a mixed valence are.", "The remaining notes are on the crystal's structure and ground state.", "r²SCAN+U can choose the wrong magnetic order, or give one to a crystal that really has none."], "caution": "The crystal's structure or ground state is in some doubt; see the notes after the results.", "values": {"band_gap_eV": 0.23, "gap_type": null, "least_direct_gap_eV": null, "sizes_of_the_largest_moments_within_atomic_spheres_μB": {"Cr": 2.59, "Ag": 0.33, "F": 0.19}}, "structure": {"cell": {"a": 6.057, "c": 7.396}, "sites": [["K", "1a", 0, 0, 0], ["K", "2d", "1/3", "2/3", 0.302], ["Ag", "2d", "1/3", "2/3", 0.8185], ["Cr", "1b", 0, 0, 0.5], ["F", "3e", 0.5, 0, 0], ["F", "6i", 0.1487, 0.8513, 0.6494]], "relaxed_in": "r²SCAN+U (U = 1 eV on Cr)", "starting_structure": "a calculated one from the Alexandria database"}, "ground_state": {"method": "r²SCAN+U", "program": "dft", "energy_above_hull_meV_per_atom": 22, "band_gap_eV": 0.0, "magnetic_order": "ferromagnetic"}, "notes_on_the_results": {"notes": ["By itself the majority spin has a gap of 4.55 eV, and the minority spin one of 0.23.", "The band edges were sought over the whole zone, but the least direct gap wasn't.", "HSE06's state is the lowest that the DFT code found in a search among other orbitals, spin states and valences, in the ground state's cell and magnetic order.", "It lies 3.9 meV per atom below the state that HSE06 reaches without a search, which has no gap.", "Its electrons have less symmetry than the structure, which wasn't relaxed in that state.", "A distortion would probably widen the gap.", "The search can miss a lower state, and doesn't try orders of the charges or orbitals that need a larger cell.", "The gap is from a k-mesh of 100 points, and is 2% narrower on one of 294.", "The remaining notes are on the crystal's structure and ground state.", "The Cr ions lie on a symmetry axis and, by a rough count from the net moment, may have their d level partly filled. Uniform strains that split it led to no clearly lower state, but no run started from a Jahn–Teller distortion that alternates from ion to ion. So r²SCAN+U could have missed a gap that needs such a distortion, or an order of the orbitals or charges.", "The ground state's Fermi level lies about 0.2 eV below a gap of about 2.7 eV, with 1 hole between them for every 15 atoms.", "The crystal comes out as a metal with its U, which suits insulators: a U favours moments, and an order of charges or orbitals that would open a gap can be missed."]}, "run_times": {"this_property": ["HSE06 single point (15 atoms, 100 k-points, spin-polarised): 32 s on 16 vCPUs (Intel Xeon).", "HSE06 search for a lower state of the electrons (15 atoms, 100 k-points, spin-polarised): 4.3 min on 16 vCPUs (Intel Xeon).", "HSE06 single point with a search for the band edges (15 atoms, 100 k-points, spin-polarised): 35 s on 16 vCPUs (Intel Xeon).", "HSE06 single point with a search for the band edges, on a denser k-mesh (15 atoms, 294 k-points, spin-polarised): 2.1 min on 16 vCPUs (Intel Xeon).", "Together these used 2.0 vCPU-hours."]}}